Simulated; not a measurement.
{"formula": "GeTa(PO4)3", "space_group": "R3c", "property": "Raman spectrum", "method": {"name": "harmonic modes at Γ, from force constants, Born charges and Raman tensors by perturbation theory in r²SCAN, with Placzek's formula for a powder's areas at 532 nm and 300 K, off resonance", "program": "The DFT code, with our own scripts for the modes, their symmetries and their areas", "known_error": "In our tests on 40 insulators, half of 110 measured Raman lines were met within 1.4%, and nine in ten within 7%; none of those crystals had an imaginary mode at Γ."}, "notes": ["Strongest means of largest area. Widths aren't calculated, and a narrow line may stand taller.", "Only a few kinds of bond are examined in naming a mode's motion, so it may also stretch others.", "Polar modes are given at their transverse frequencies, with only the Raman area that is scattered within about 15 cm⁻¹ of those. Their longitudinal and oblique waves scatter at other frequencies, and are left out of the lines, the total and the shares.", "Stability away from Γ wasn't calculated.", "The values leave out spin–orbit coupling.", "The remaining notes are on the crystal's structure and ground state.", "In a wide-gap oxide of Ti, V, Nb, Ta, Mo or W, the gap in r²SCAN is typically 0 to 15% below the measured edge of absorption, by our tests.", "With spin–orbit coupling a gap in r²SCAN is usually too narrow, so it needn't be nearer the real one than the gap without."], "caution": "Some of these results are doubtful; see the notes after them.", "structure": {"cell": {"a": 8.468, "c": 21.716}, "sites": [["Ge", "6a", 0, 0, -0.0006], ["Ta", "6a", 0, 0, 0.2163], ["P", "18b", 0.0222, 0.2925, 0.104], ["O", "18b", 0.0166, 0.2038, 0.7625], ["O", "18b", 0.0516, 0.2049, 0.0472], ["O", "18b", 0.1608, 0.4727, 0.8279], ["O", "18b", 0.1923, 0.4747, 0.1133]], "relaxed_in": "r²SCAN", "starting_structure": "a calculated one from the Materials Project"}, "values": {"lines_allowed_by_symmetry": 49, "strongest_line_cm-1": null, "strongest_line_percent_of_area": null, "strongest_line_efficiency_1e-9_per_cm_per_sr": null, "total_efficiency_1e-9_per_cm_per_sr": null, "lines": [{"frequency_cm-1": 11, "symmetry": "E", "area_percent_of_strongest": null, "kinetic_energy_and_motion": "O 88%; turns PO₄ groups"}, {"frequency_cm-1": 114, "symmetry": "E", "area_percent_of_strongest": null, "kinetic_energy_and_motion": "O 83%; turns PO₄ groups"}, {"frequency_cm-1": 115, "symmetry": "A1", "area_percent_of_strongest": null, "kinetic_energy_and_motion": "O 63%, Ge 18%, Ta 18%; turns PO₄ groups"}, {"frequency_cm-1": 128, "symmetry": "E", "area_percent_of_strongest": null, "kinetic_energy_and_motion": "O 83%; turns PO₄ groups"}, {"frequency_cm-1": 146, "symmetry": "A1", "area_percent_of_strongest": null, "kinetic_energy_and_motion": "O 59%, P 20%, Ta 17%; shifts PO₄ groups"}, {"frequency_cm-1": 147, "symmetry": "E", "area_percent_of_strongest": null, "kinetic_energy_and_motion": "Ta 56%, O 19%"}, {"frequency_cm-1": 161, "symmetry": "E", "area_percent_of_strongest": null, "kinetic_energy_and_motion": "O 46%, Ta 28%, P 17%"}, {"frequency_cm-1": 174, "symmetry": "A1", "area_percent_of_strongest": null, "kinetic_energy_and_motion": "O 88%; turns PO₄ groups"}, {"frequency_cm-1": 192, "symmetry": "E", "area_percent_of_strongest": null, "kinetic_energy_and_motion": "O 58%, Ge 19%, P 17%"}, {"frequency_cm-1": 206, "symmetry": "A1", "area_percent_of_strongest": null, "kinetic_energy_and_motion": "O 74%"}, {"frequency_cm-1": 217, "symmetry": "E", "area_percent_of_strongest": null, "kinetic_energy_and_motion": "O 74%, Ge 16%"}, {"frequency_cm-1": 246, "symmetry": "E", "area_percent_of_strongest": null, "kinetic_energy_and_motion": "O 73%, Ge 16%"}, {"frequency_cm-1": 263, "symmetry": "E", "area_percent_of_strongest": null, "kinetic_energy_and_motion": "O 66%, Ta 27%"}, {"frequency_cm-1": 264, "symmetry": "A1", "area_percent_of_strongest": null, "kinetic_energy_and_motion": "O 66%, Ge 17%"}, {"frequency_cm-1": 273, "symmetry": "E", "area_percent_of_strongest": null, "kinetic_energy_and_motion": "O 78%"}, {"frequency_cm-1": 292, "symmetry": "E", "area_percent_of_strongest": null, "kinetic_energy_and_motion": "O 61%, Ge 30%"}, {"frequency_cm-1": 306, "symmetry": "E", "area_percent_of_strongest": null, "kinetic_energy_and_motion": "O 83%"}, {"frequency_cm-1": 323, "symmetry": "A1", "area_percent_of_strongest": null, "kinetic_energy_and_motion": "O 88%"}, {"frequency_cm-1": 324, "symmetry": "E", "area_percent_of_strongest": null, "kinetic_energy_and_motion": "O 90%"}, {"frequency_cm-1": 340, "symmetry": "E", "area_percent_of_strongest": null, "kinetic_energy_and_motion": "O 82%"}, {"frequency_cm-1": 368, "symmetry": "A1", "area_percent_of_strongest": null, "kinetic_energy_and_motion": "O 82%, Ge 16%"}, {"frequency_cm-1": 376, "symmetry": "E", "area_percent_of_strongest": null, "kinetic_energy_and_motion": "O 96%; bends PO₄ groups"}, {"frequency_cm-1": 394, "symmetry": "E", "area_percent_of_strongest": null, "kinetic_energy_and_motion": "O 76%, Ge 16%"}, {"frequency_cm-1": 414, "symmetry": "E", "area_percent_of_strongest": null, "kinetic_energy_and_motion": "O 96%; bends PO₄ groups"}, {"frequency_cm-1": 426, "symmetry": "E", "area_percent_of_strongest": null, "kinetic_energy_and_motion": "O 94%; bends PO₄ groups"}, {"frequency_cm-1": 428, "symmetry": "A1", "area_percent_of_strongest": null, "kinetic_energy_and_motion": "O 93%; bends PO₄ groups"}, {"frequency_cm-1": 451, "symmetry": "E", "area_percent_of_strongest": null, "kinetic_energy_and_motion": "O 96%; bends PO₄ groups"}, {"frequency_cm-1": 452, "symmetry": "A1", "area_percent_of_strongest": null, "kinetic_energy_and_motion": "O 93%; bends PO₄ groups"}, {"frequency_cm-1": 529, "symmetry": "E", "area_percent_of_strongest": null, "kinetic_energy_and_motion": "O 61%, P 37%; bends PO₄ groups"}, {"frequency_cm-1": 557, "symmetry": "A1", "area_percent_of_strongest": null, "kinetic_energy_and_motion": "P 47%, O 44%; bends PO₄ groups"}, {"frequency_cm-1": 561, "symmetry": "E", "area_percent_of_strongest": null, "kinetic_energy_and_motion": "P 51%, O 46%; bends PO₄ groups"}, {"frequency_cm-1": 571, "symmetry": "E", "area_percent_of_strongest": null, "kinetic_energy_and_motion": "O 52%, P 42%; bends PO₄ groups"}, {"frequency_cm-1": 590, "symmetry": "E", "area_percent_of_strongest": null, "kinetic_energy_and_motion": "O 50%, P 42%; bends PO₄ groups"}, {"frequency_cm-1": 590, "symmetry": "A1", "area_percent_of_strongest": null, "kinetic_energy_and_motion": "O 55%, P 37%; bends PO₄ groups"}, {"frequency_cm-1": 634, "symmetry": "A1", "area_percent_of_strongest": null, "kinetic_energy_and_motion": "O 57%, P 43%; bends PO₄ groups"}, {"frequency_cm-1": 639, "symmetry": "E", "area_percent_of_strongest": null, "kinetic_energy_and_motion": "O 59%, P 39%; bends PO₄ groups"}, {"frequency_cm-1": 665, "symmetry": "E", "area_percent_of_strongest": null, "kinetic_energy_and_motion": "O 61%, P 33%; bends PO₄ groups"}, {"frequency_cm-1": 952, "symmetry": "E", "area_percent_of_strongest": null, "kinetic_energy_and_motion": "O 67%, P 33%; stretches P–O antisymmetrically"}, {"frequency_cm-1": 960, "symmetry": "A1", "area_percent_of_strongest": null, "kinetic_energy_and_motion": "O 66%, P 34%; stretches P–O antisymmetrically"}, {"frequency_cm-1": 970, "symmetry": "E", "area_percent_of_strongest": null, "kinetic_energy_and_motion": "O 73%, P 27%; stretches P–O antisymmetrically"}, {"frequency_cm-1": 1048, "symmetry": "E", "area_percent_of_strongest": null, "kinetic_energy_and_motion": "O 69%, P 31%; stretches P–O antisymmetrically"}, {"frequency_cm-1": 1055, "symmetry": "E", "area_percent_of_strongest": null, "kinetic_energy_and_motion": "O 63%, P 37%; stretches P–O antisymmetrically"}, {"frequency_cm-1": 1084, "symmetry": "E", "area_percent_of_strongest": null, "kinetic_energy_and_motion": "O 79%, P 21%; stretches P–O"}, {"frequency_cm-1": 1095, "symmetry": "E", "area_percent_of_strongest": null, "kinetic_energy_and_motion": "O 90%; stretches P–O"}, {"frequency_cm-1": 1107, "symmetry": "A1", "area_percent_of_strongest": null, "kinetic_energy_and_motion": "O 75%, P 25%; stretches P–O"}, {"frequency_cm-1": 1127, "symmetry": "E", "area_percent_of_strongest": null, "kinetic_energy_and_motion": "O 83%, P 16%; stretches P–O"}, {"frequency_cm-1": 1138, "symmetry": "E", "area_percent_of_strongest": null, "kinetic_energy_and_motion": "O 68%, P 32%; stretches P–O antisymmetrically"}, {"frequency_cm-1": 1162, "symmetry": "A1", "area_percent_of_strongest": null, "kinetic_energy_and_motion": "O 88%; stretches P–O"}, {"frequency_cm-1": 1267, "symmetry": "A1", "area_percent_of_strongest": null, "kinetic_energy_and_motion": "O 71%, P 29%; stretches P–O antisymmetrically"}], "optical_modes_by_where_symmetry_allows_them": {"Raman and infrared": "16A1 + 33E", "neither Raman nor infrared": "17A2"}, "mean_electronic_permittivity": 2.94}, "ground_state": {"method": "r²SCAN", "program": "dft", "energy_above_hull_meV_per_atom": 0, "magnetic_order": "none"}, "notes_on_the_results": {"notes": ["Its lines under 50 cm⁻¹ aren't counted among the strongest, in the shares or in the efficiencies. They lie close to the laser's own line, and their areas go nearly as the inverse square of an unsure frequency. As calculated, and in percent of the strongest line above 50 cm⁻¹, the area is 11 at 11 cm⁻¹.", "By the unsettled areas, the line of largest area above 50 cm⁻¹, at 428 cm⁻¹ and of symmetry A1, has an efficiency of 33.8 × 10⁻⁹ per cm and steradian, and 13% of the area of all the transverse lines above 50 cm⁻¹. Together, they have 268 × 10⁻⁹ per cm and steradian.", "The line at 1267 cm⁻¹ is 79% as strong as the strongest, so the calculation's error could make them change places.", "A spectrum might not resolve the strongest and the line at 426.2 cm⁻¹. As one line, they would have an efficiency of 43.2 × 10⁻⁹ per cm and steradian, but only vibrations that symmetry makes equal count as one line here.", "No strongest line or area counts as a value, since the structure is unstable as calculated.", "In the vibration at 428 cm⁻¹, with the largest move of an atom taken as 0.1 Å, the first-order changes of length include +0.01 to +0.02 Å for P–O (1.51 to 1.55 Å long, and changing most at 1.52), +0.02 to +0.04 Å for Ge–O (1.85 to 1.88 Å long, and changing most at 1.85) and 0.00 to +0.03 Å for Ta–O (1.94 to 1.97 Å long, and changing most at 1.97).", "For the three strongest lines above 50 cm⁻¹ by the unsettled areas, the sites with at least 15% of the kinetic energy are: O4 (37%), O3 (21%), O1 (19%) and O2 (16%) in the A1 line at 428 cm⁻¹; O4 (31%), P (29%) and O3 (18%) in the A1 line at 1267 cm⁻¹; O3 (43%), P (31%) and O2 (18%) in the E line at 1048 cm⁻¹. An element's sites are numbered in the structure's order.", "An imaginary frequency means that in r²SCAN the crystal would distort along that vibration. Moving the atoms along the vibration at 42i cm⁻¹ would lower the space group to R3.", "The polar mode at 11 cm⁻¹ is so soft that a small error in the forces would move it far.", "An imaginary mode, A2 at 42i cm⁻¹, isn't Raman-active, and so isn't among the lines."]}, "run_times": {"this_property": ["r²SCAN DFPT Γ-point phonons, permittivity and Born charges with their ground state (34 atoms, 3×3×3 k-mesh, further k-points of its own for the field's response): 1.8 min on 16 vCPUs (Intel Xeon).", "r²SCAN DFPT Raman tensors and χ⁽²⁾ with their ground state (34 atoms, 2×2×2 k-mesh, 3×3×3 k-mesh for the density and further k-points of its own for the field's response): 98 s on 16 vCPUs (Intel Xeon).", "Together these used 54 vCPU-minutes."]}}